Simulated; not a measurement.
{"formula": "Cs2Er2NpSe6", "space_group": "C2/m", "property": "refractive index and optical absorption", "method": {"name": "r²SCAN+rVV10 by independent particles, moved to HSE06's gap, without excitons, local fields, phonons or spin–orbit coupling", "program": "our DFT code", "known_error": "We have no test on magnets or with 4f electrons held in the core, and in our tests on 54 other crystals with direct gaps over 1.2 eV, it missed the refractive index measured below the gap by 3% on average."}, "notes": ["Spin–orbit coupling, which is left out, splits a partly filled f shell, and may change the gap and this spectrum markedly.", "The onsets share the error of HSE06's gap. We have no test on such magnets, and in our tests on four magnetic dioxides of actinides HSE06 missed the measured gap by 0.3 eV on average.", "The remaining notes are on the crystal's structure and ground state.", "Er is calculated as trivalent, with its 4f electrons held in the core, so their moment and levels are left out. Its PAW file is pslibrary's, regenerated with an added f projector that was set by agreement with VASP.", "A partly filled 5f shell has several states in r²SCAN, and a calculation can end in one that is up to 0.1 eV per atom above the lowest, with another gap and another ranking of the magnetic orders.", "The ground state's moments on neptunium are the spins alone, without the orbital moments that spin–orbit coupling brings. The real moments on neptunium, and their order, may be quite different, or they may vanish.", "r²SCAN puts the filled 5f levels of neptunium too high and the empty ones too low, so the real gap may be much wider than r²SCAN's.", "r²SCAN+rVV10 can choose the wrong magnetic order, or give one to a crystal that really has none."], "structure": {"cell": {"a": 7.123, "b": 12.354, "c": 8.814, "beta": 105.87}, "sites": [["Cs", "4g", 0, 0.1678, 0], ["Er", "4h", 0, 0.3332, 0.5], ["Np", "2c", 0, 0, 0.5], ["Se", "4i", 0.2714, 0, 0.3172], ["Se", "8j", 0.2283, 0.1658, 0.683]], "relaxed_in": "r²SCAN+rVV10", "starting_structure": "a calculated one from the Alexandria database"}, "values": {"refractive_index_at_long_wavelengths": 2.22, "electronic_permittivity": 4.93, "refractive_index_at_589_nm": 2.36, "refractive_index_at_589_nm_by_polarisation": {"perpendicular to the ab plane": 2.21, "along a": 2.43, "along b": 2.43}, "birefringence_at_long_wavelengths": 0.154, "birefringence_at_589_nm": 0.224, "abbe_number": null, "onset_of_direct_absorption_at_1_per_μm_eV": 2.74, "onset_above_band_gap_eV": 0.31, "onset_of_direct_absorption_at_10_per_μm_eV": 3.16, "direct_absorption_at_589_nm_per_μm": 0, "efficiency_of_an_ideal_solar_cell_0.5_μm_thick_by_direct_absorption_percent": 7.8}, "ground_state": {"method": "r²SCAN+rVV10", "program": "our DFT code", "energy_above_hull_meV_per_atom": 0, "magnetic_order_without_4f_moments": "antiferromagnetic"}, "notes_on_the_results": {"notes": ["Every transition is moved up by 1.09 eV, which makes the least direct gap 2.55 eV, as in HSE06. The band gap in HSE06 is 2.43 eV, and without phonons nothing is absorbed between the two.", "The transition across r²SCAN+rVV10's least direct gap is forbidden or nearly so: its Kane energy 2|p|²/m is under 0.01 eV. The first transition at that point whose mean Kane energy is 1 eV or more lies 1.01 eV higher.", "Some polarisation reaches 1 per μm at 2.62 eV, and at 2.95 eV all of them do, a spread of 0.33 eV. The first polarisation lies along b and the last nearly perpendicular to the ab plane, 90° apart. In between, the strongest absorption falls back to 1.5 per μm, at 2.72 eV.", "Up to 10 eV, the mean ε₂, smoothed by 0.1 eV, has peaks of 5.5 at 5.1 eV and 7.4 at 7.7 eV.", "The mean index rises by 0.1499 from 656 to 486 nm, for an Abbe number of 9.1, which doesn't count, since the crystal absorbs at or near those wavelengths.", "Sunlight (AM1.5G) offers 7.1 mA/cm² above the band gap of 2.43 eV, of which a film 500 nm thick on a mirror, with no reflection at its front, absorbs 4.0 by direct transitions. With only the radiative loss of a perfect absorber with that gap, a film's efficiency would be 7.8%.", "In a magnet one shift for all transitions is crude, and those within an ion's own shell, which colour many such crystals, are missing. With Np, spin–orbit coupling could lower the edge by anything from almost nothing to about 1.2 eV, and no value from this spectrum is corrected for that. If p, d or f levels of Np form a band edge, spin–orbit coupling mixes them, which can brighten a weak or forbidden transition, though not one that parity forbids, and can shrink the spread between polarisations. The 4f electrons of Er are held in the core, so every transition from or to them is missing, and the real crystal can absorb light below these onsets. r²SCAN+rVV10 misplaces the f levels of Np, so the transitions from or to them are unreliable.", "The remaining notes are on the crystal's structure and ground state.", "The spins lie 7.1 Å or more apart and hardly couple, so they would be paramagnetic at all but the lowest temperatures."]}, "run_times": {"this_property": ["Our DFT code, HSE06 single point with band energies, 2 runs (22 atoms, 12 k-points, bands at 6 k-points, spin-polarised): 9.8 to 12 min each on 32 vCPUs (AMD EPYC).", "Our DFT code, PBEsol+U single point, 2 runs (22 atoms, 4 k-points, spin-polarised): 17 to 32 s each on 4 vCPUs (AMD EPYC).", "Our DFT code, PBEsol+U single point (22 atoms, 4 k-points, spin-polarised): 87 s on 16 vCPUs (Intel Xeon).", "Our DFT code, PBEsol+U search for the lowest filling of the orbitals (22 atoms, 4 k-points, spin-polarised, light settings): 2.0 min on 4 vCPUs (AMD EPYC).", "Our DFT code, r²SCAN+rVV10 single point with independent-particle optics, 2 runs (22 atoms, 48 k-points, spin-polarised): 70 s (1 k-point for the optics, 81 empty bands) and 40 min (172 empty bands, k·p interpolation between the k-points) on 16 vCPUs (AMD EPYC).", "Together these used 23 vCPU-hours."]}}